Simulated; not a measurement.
{"step": "C–H + H in a bond of the channel → bare C + H₂, in a cell of charge +1", "site": "a dangling bond on C, backed by three Si", "place": "0.8 Å into the 4H-SiC from interface 2, the C face, (000-1), of 4H-SiC under SiO₂", "stack": "SiO₂ on the polar faces of 4H-SiC (model 3)", "series": ["H that takes the H off one passivated site (at H188, a dangling bond on C, backed by three Si) in a stack of SiO₂ on the polar faces of 4H-SiC (model 3), by that H", "the step X–H + H in a bond of the channel → bare X + H₂, in a cell of charge +1 (X is the site's own atom), at the dangling bonds in a stack of SiO₂ on the polar faces of 4H-SiC (model 3)"], "model": "The clean cell has 280 atoms and is 11.1 × 11.1 Å in the plane. It repeats 15 Å of 4H-SiC and 12 Å of amorphous SiO₂, with no vacuum. In the plane the 4H-SiC has r²SCAN's lattice constant (a = 3.078 Å). The film is one small, fully bonded network of about 2.2 g/cm³, which stands in for the glass. Interface 1 has 11 Si–O bonds to the film, with one C adatom on a hollow between three Si (the H3 site). Interface 2 has six C–Si and three C–O bonds to the film. The cell is one of 48 networks that were annealed by switching bonds under a model of springs, with eight H atoms on chosen sorts of site. The learned potential PET-MAD relaxed the lowest, and r²SCAN chose among eight for a low energy, a clean gap, a small field in the channel and a usual density. The cell was aged until 47 anneals and pushes with PET-MAD proposed nothing that r²SCAN put 0.01 eV lower. r²SCAN then relaxed its atoms and its period. A real interface has many local structures, and this is only one.", "method": "Plane-wave PAW DFT in our DFT code, with waves that fade out about a cutoff of 510 eV and end at 561, the one k-point (¼, ¼, ¼) and 0.01 eV of Gaussian smearing. A model of springs sketched routes for this step, with its possible partners and the sides from which they meet. A learned potential followed those, and proposed 2 routes. The meta-GGA r²SCAN took a single point at each one's top, and relaxed the ends of the lowest 1, with all atoms free in a fixed lattice. It ran a climbing-image nudged elastic band of five inner images on 1 of them. The screened hybrid HSE06 then relaxed that route's ends and band again. The values in the double range-separated hybrid HISS are single points on HSE06's structures. A charge's periodic images are removed by this study's own solution of Komsa and Pasquarello's model for layered dielectrics. A band edge is the bulk's in the same functional, lined up by the potential in its layer. Every functional's start, top and end were solved with a search for lower electronic states. This is one step at one site of one model, and another mechanism can be lower. The energies have no vibrations, tunnelling or temperature.", "known_errors": "Against 10 measured activation energies of H₂'s reaction with dangling bonds and of the H's loss, with zero-point terms, HSE06 was 0.35 eV off on average (16% of their size). That missed our marks, but beat predicting no change between like cases. The others' mean misses were: HISS 0.36 eV (17%), r²SCAN 0.39 eV (18%). At the Si and Ge of a channel, its barriers counted from H₂ in the gas were on average 0.33 eV too low (21%), and its energies to free an H atom 0.48 eV too high (18%). Some of the measured barriers count from H₂ dissolved in the oxide, which could move that first error by 0.1 eV (6%) either way. Those are all in Si, SiGe, SiC or SiO₂, and no other material's, passivant's or step's energy was checked. This stack's HSE06 barrier for holes from 4H-SiC into amorphous SiO₂, at its (0001) face, is 0.30 eV (11%) under the median of 4 laboratories' measurements, which span 1.1 eV. This stack's HSE06 barrier for electrons from the valence edge of 4H-SiC into amorphous SiO₂, at its (0001) face, is 1.05 eV (18%) under one laboratory's measurement. In 162 cases drawn at random, a wider search from another seed found a top over 0.1 eV lower in r²SCAN for 11, by up to 1.05 eV (65% of its barrier). In 124 cases, VASP's r²SCAN barrier on the same structures differed by 0.01 eV on average (0.9%). A site alone was relaxed once from the clean stack's structure, with no search for lower forms. ", "notes": ["In HSE06 and r²SCAN H282 starts on C3 alone, and not midway in a bond.", "In r²SCAN the path from the end has to climb at least 0.81 eV out of a well past the top, which is more than its barrier. So no rate is given that way.", "In r²SCAN the path passes a well of at least 0.81 eV, so it is more than one step, and only one of its tops was climbed.", "In r²SCAN the end is lower with more unpaired spins than the path had, and has that state's energy, without a relaxation of its own."], "conventions": "The reaction energy is the end's less the start's. Each is this route's own local minimum, with the reactants or the products side by side, and their lowest form can lie well under it. Atoms keep their numbers in the clean stack, but for added ones and the site's own H, which follow those, and z runs across the layers. Each near atom is given in one periodic image, so a bond may cross the cell's edge. An IAO charge is an atom's charge in our DFT code's intrinsic atomic orbitals. This thin cell's gap is wider than the bulk's, so it can hold a carrier on atoms that it would leave in a thick layer.", "bonds_in_HSE06": {"broken": ["C3–H282", "C14–H281"], "formed": ["C3–Si18", "H281–H282"]}, "barrier_eV": {"HSE06": 2.45, "HISS": 2.58, "r²SCAN": 2.21}, "reverse_barrier_eV": {"HSE06": 0.23, "HISS": 0.18, "r²SCAN": 0.47}, "reaction_energy_eV": {"HSE06": 2.22, "HISS": 2.4, "r²SCAN": 1.75}, "eV over the neutral dangling bond alone, H₂ in the gas and a hole at the valence edge of 4H-SiC": {"start": {"HSE06": -1.91, "HISS": -2.18, "r²SCAN": -1.35}, "top": {"HSE06": 0.54, "HISS": 0.4, "r²SCAN": 0.86}, "end": {"HSE06": 0.31, "HISS": 0.22, "r²SCAN": 0.39}}, "agreement_of_the_functionals": {"spread_of_the_barrier": "0.37 eV, or 15% of HSE06's barrier", "all_give_the_reaction_energy_one_sign": true}, "paths": {"HSE06": {"distance_along_it_angstrom": [0.0, 1.87, 3.6, 5.5, 7.49, 8.7, 10.64], "uncorrected_energy_eV": [0.0, 0.15, -0.02, 2.47, 2.4, 2.32, 2.26], "lengths_angstrom": {"C3–Si18": [2.24, 1.86, 1.85, 1.85, 1.85, 1.85, 1.85], "C3–H282": [1.11, 2.16, 3.24, 2.9, 2.88, 2.97, 3.76], "C14–H281": [1.09, 1.11, 1.12, 2.24, 3.27, 3.52, 4.69], "Si18–H282": [1.91, 1.88, 2.22, 2.6, 3.5, 4.06, 4.92], "H281–H282": [2.42, 1.52, 1.43, 0.75, 0.74, 0.74, 0.74]}}, "r²SCAN": {"distance_along_it_angstrom": [0.0, 1.53, 2.92, 4.45, 6.19, 7.95, 9.68], "uncorrected_energy_eV": [0.0, 0.82, 0.02, 2.24, 2.05, 1.97, 1.93], "lengths_angstrom": {"C3–Si18": [2.25, 1.95, 1.86, 1.85, 1.85, 1.85, 1.86], "C3–H282": [1.11, 1.48, 2.62, 2.67, 2.85, 3.03, 3.76], "C14–H281": [1.09, 1.09, 1.12, 1.56, 2.65, 3.66, 4.66], "Si18–H282": [1.92, 1.62, 2.26, 2.73, 3.46, 4.17, 4.92], "H281–H282": [2.41, 1.82, 1.46, 0.79, 0.74, 0.74, 0.74]}}}, "hydrogen's_vibrations_in_r²SCAN": {"moving_atoms_with_all_others_held": ["H281", "H282"], "harmonic_modes_per_cm": {"start": [679, 895, 941, 1126, 2777, 3005], "top": ["327i", 278, 425, 479, 796, 3534], "end": [238, 333, 413, 495, 599, 4412]}, "zero_point_energy_to_add_eV": {"barrier": {"H": -0.242, "D": -0.172}, "reverse_barrier": {"H": -0.061, "D": -0.043}, "reaction_energy": {"H": -0.182, "D": -0.129}}}, "rates": {"about": "Estimates as (kT/h) exp(−barrier/kT), with any zero-point term above, and with no entropy or tunnelling. They are for atoms that already lie as at that end, so the supply of a reactant isn't in them. A barrier under 0.15 eV has none, nor has a path with no top between its ends, or an end that is held or that lies over a dip. The isotope ratio is from the harmonic partition functions of the modes above. An error of 0.1 eV is a factor of 18 at 125 °C, and of 6 at 400 °C.", "forward at 125 °C": {"log10_per_second": {"HSE06": -15.0, "HISS": -16.7, "r²SCAN": -12.0}, "spread_in_decades": 4.7, "rate_over_that_with_D_for_every_moving_H": 5.6}, "forward at 400 °C": {"log10_per_second": {"HSE06": -3.4, "HISS": -4.4, "r²SCAN": -1.6}, "spread_in_decades": 2.8, "rate_over_that_with_D_for_every_moving_H": 2.5}, "reverse at 125 °C": {"log10_per_second": {"HSE06": 10.8}, "rate_over_that_with_D_for_every_moving_H": 2.2}, "reverse at 400 °C": {"log10_per_second": {"HSE06": 11.9}, "rate_over_that_with_D_for_every_moving_H": 1.8}}, "electrons_in_HSE06": {"gap of 4H-SiC, eV": 3.13, "start": {"iao_charges": {"H281": 0.22, "H282": 0.24, "C14": -1.0, "C3": -0.95, "Si18": 1.18}, "localised orbitals over the valence edge of 4H-SiC": [{"eV": 3.15, "spin": "both", "filling": 0.0, "largest_shares": {"Si18": 0.16, "C33": 0.05, "H189": 0.04, "Si59": 0.04}}]}, "top": {"iao_charges": {"H281": 0.03, "H282": 0.05, "C14": -0.55, "C3": -1.0, "Si18": 1.1}, "localised orbitals over the valence edge of 4H-SiC": [{"eV": 0.58, "spin": "both", "filling": 0.0, "largest_shares": {"C14": 0.52}}]}, "end": {"iao_charges": {"H281": -0.02, "H282": 0.02, "C14": -0.56, "C3": -1.0, "Si18": 1.1}, "localised orbitals over the valence edge of 4H-SiC": [{"eV": 0.34, "spin": "both", "filling": 0.0, "largest_shares": {"C14": 0.53}}]}}, "ends_in_HSE06": {"start": [{"atom": "H281", "bonds_angstrom": {"C14": 1.09}}, {"atom": "H282", "bonds_angstrom": {"C3": 1.111}}, {"atom": "C14", "bonds_angstrom": {"H281": 1.09, "Si18": 1.816, "Si25": 1.871, "Si28": 1.882}, "bond_angles_degrees": [105.3, 106.6, 108.9, 109.7, 111.3, 114.7]}, {"atom": "C3", "bonds_angstrom": {"H189": 1.111, "H282": 1.111, "Si20": 1.914, "Si17": 1.927}, "bond_angles_degrees": [88.2, 92.3, 100.0, 113.6, 121.0, 124.4]}, {"atom": "Si18", "bonds_angstrom": {"C14": 1.816, "C33": 1.82, "C4": 1.824}, "bond_angles_degrees": [112.8, 113.6, 115.9]}], "end": [{"atom": "H281", "bonds_angstrom": {"H282": 0.742}}, {"atom": "H282", "bonds_angstrom": {"H281": 0.742}}, {"atom": "C14", "bonds_angstrom": {"Si28": 1.858, "Si25": 1.861, "Si18": 1.866}, "bond_angles_degrees": [117.2, 118.7, 118.8]}, {"atom": "C3", "bonds_angstrom": {"H189": 1.099, "Si18": 1.852, "Si20": 1.875, "Si17": 1.876}, "bond_angles_degrees": [107.8, 108.2, 108.5, 108.8, 111.4, 111.9]}, {"atom": "Si18", "bonds_angstrom": {"C4": 1.845, "C3": 1.852, "C14": 1.866, "C33": 1.893}, "bond_angles_degrees": [96.6, 109.2, 111.0, 112.3, 112.9, 113.7]}]}, "near_atoms_in_HSE06_angstrom": {"start": {"H282": [1.67, -0.18, 0.83], "H281": [-0.72, 0.08, 0.61], "O266": [-1.07, 1.2, -1.16], "C14": [-0.74, 0.03, 1.7], "H189": [2.68, -1.32, 0.56], "O228": [-2.03, -1.12, -0.94], "Si207": [-1.5, -0.08, -2.04], "Si18": [0.84, 0.63, 2.35], "O256": [-0.11, -0.57, -2.63], "H185": [1.38, 2.25, 0.61], "C3": [2.32, -0.82, 1.48], "H187": [0.12, -2.91, 0.54], "Si25": [-1.2, -1.7, 2.24], "C4": [1.41, 2.24, 1.7], "Si28": [-2.02, 1.29, 2.27], "C13": [0.08, -2.92, 1.64], "Si17": [1.75, -2.48, 2.27], "H186": [-3.7, 0.78, 0.58], "Si204": [0.61, -1.59, -3.64], "O244": [2.05, -1.93, -3.02], "Si30": [0.19, 3.53, 2.33], "C33": [0.98, 0.52, 4.16], "Si20": [3.98, -0.16, 2.17], "C40": [-1.18, -1.69, 4.13], "O224": [-0.31, -2.91, -3.65], "Si21": [3.11, 2.74, 2.29], "C43": [-2.02, 1.29, 4.14], "O235": [2.7, -4.09, 0.27], "Si58": [0.52, -1.21, 4.78], "C2": [3.02, -3.75, 1.67], "Si59": [-0.32, 1.78, 4.8], "O251": [-0.72, -5.27, -0.99], "C7": [5.19, -1.43, 1.52], "C35": [3.94, -0.2, 4.07]}, "top, those over 0.1 Å from the start": {"H282": [0.0, 0.0, 0.0], "H281": [0.25, -0.71, 0.1], "C14": [-0.72, 0.01, 1.99], "H189": [2.23, -0.71, 0.58], "Si18": [1.05, 0.53, 2.31], "C3": [2.25, -0.73, 1.68]}, "end, those over 0.1 Å from the start": {"H282": [1.14, -2.99, -1.14], "H281": [0.42, -3.06, -1.31], "O266": [-1.07, 1.16, -1.03], "C14": [-0.76, 0.03, 2.01], "H189": [2.16, -0.73, 0.55], "Si18": [1.01, 0.54, 2.28], "C3": [2.21, -0.72, 1.65], "O244": [2.11, -1.85, -3.11]}}, "run_times": ["r²SCAN relaxation in our DFT code (280 atoms): 40 s on 16 vCPUs (AMD EPYC).", "r²SCAN single point with a search for lower states in our DFT code, 5 runs (279 to 281 atoms): 90 to 1,028 s each on 16 vCPUs (AMD EPYC, Intel Xeon, Intel Xeon 6975P-C).", "sketches of the reaction's routes from a model of springs: 4 s on 2 vCPUs (Intel Xeon).", "searches for saddles and their ends with a learned potential, and not DFT (281 atoms): 252 s on one shared H100.", "r²SCAN single point in our DFT code, 2 runs (281 atoms): 90 to 112 s each on 16 vCPUs (Intel Xeon).", "r²SCAN relaxation of a reaction's end in our DFT code, 3 runs (279 to 281 atoms): 211 to 375 s each on 16 vCPUs (Intel Xeon).", "r²SCAN elastic band in our DFT code (281 atoms): 2,411 s on 16 vCPUs (Intel Xeon).", "HSE06 relaxation in our DFT code (280 atoms): 263 s on 16 vCPUs (AMD EPYC).", "HSE06 single point with a search for lower states in our DFT code (280 atoms): 31 s on one H200.", "HSE06 relaxation of a reaction's end in our DFT code, 2 runs (281 atoms): 230 to 380 s each on 16 vCPUs (AMD EPYC, Intel Xeon).", "HSE06 elastic band in our DFT code (281 atoms): 5,216 s on 32 vCPUs (Intel Xeon).", "HSE06 single point with a search for lower states in our DFT code, 3 runs (281 atoms): 771 to 1,688 s each on 32 vCPUs (AMD EPYC, Intel Xeon).", "HSE06 relaxation of a reaction's end in our DFT code (279 atoms): 21 s on one H100.", "HSE06 single point with a search for lower states in our DFT code (279 atoms): 32 s on one H100.", "HISS single point with a search for lower states in our DFT code, 3 runs (281 atoms): 498 to 729 s each on 32 vCPUs (AMD EPYC).", "HISS single point with a search for lower states in our DFT code (280 atoms): 70 s on one H200.", "HISS single point with a search for lower states in our DFT code (279 atoms): 45 s on one H100.", "r²SCAN displacements of hydrogen in our DFT code, 3 runs (281 atoms): 398 to 1,018 s each on 16 vCPUs (Intel Xeon, Intel Xeon Platinum 8488C)."]}